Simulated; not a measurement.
{"title": "A matched pair for the selective deposition of HfO₂: Hf(NMe₂)₄, with aniline as the inhibitor, on W(110) and on GaN", "precursor": "Hf(NMe₂)₄ [tetrakis(dimethylamido)hafnium]", "inhibitor": "aniline", "co-reactant": "H₂O [water]", "series": ["Selective deposition: Hf(NMe₂)₄ [tetrakis(dimethylamido)hafnium], after aniline, on two surfaces. The first is bare W(110), and the second is each member in turn"], "method": "Plane-wave PAW DFT, on periodic slabs. Learned potentials quenched any glass and proposed the poses and paths, and r²SCAN+rVV10 refined the lowest, so it gives the structures, bond lengths and charges. The other functionals' energies are single points on those structures, with hybrids only where the slab has a gap. A lower pose or path may exist, and only a few sorts of first reaction were searched. On a layer those were up to three sorts at what is left of the surface, and one attack on the inhibitor.", "known_errors": "Such calculations failed our test of whether they predict a measured selectivity. A kinetic rule, which we fixed beforehand, turned their energies into a call of growth on one surface, on the other, or with no selectivity. It was right for 22 of 50 published cases (44%), where always saying “no selectivity” is right for 25. Of the 25 selective cases it got 6 and had 3 backwards, and it called 9 of the other 25 selective. Where all the functionals agreed it was right for 19 of 38. On 24 further cases it got 11, as does that same guess. This tests the slabs, the energies and that rule together, and says nothing of any one energy's accuracy. The simpler comparisons of rates that are given here weren't tested themselves, and neither they nor the methods' agreement should be read as a forecast of whether or where a film grows. Each surface is one small, ideal patch, which is taken to stay as it is. A rate is that of the most reactive site that was found, however scarce, so a face with few such sites can seem as reactive as one with many. Steps, grain boundaries, dirt, later reactions, the precursor's decomposition in the gas and the growth of nuclei are left out, so a ratio of first steps' rates isn't a film's selectivity. This method's transition states missed our check against measurements: r²SCAN+rVV10 put 18 of 19, mostly of small molecules on silicon and metals, lower against the gas than experiments do, and was off by 0.38 eV on average (76% of their mean size, or 3.7 decades in a rate at 250 °C), and rev-vdW-DF2 by 0.30 eV (59%). A second check judged r²SCAN+rVV10's mean errors by pass marks that we fixed beforehand. Its measurements are mostly of small molecules, and its desorptions mostly of weakly bound ones, near 200 K. The 55 free-energy barriers to desorption from metals were 22% off, mostly too high, which passes, but is no better than guessing one value for all (rev-vdW-DF2 was 30% off, mostly too low, and misses). Without Au and Ag r²SCAN+rVV10's error is 32%, which would miss. The 31 on bare oxides and graphite were 18% off, which passes (rev-vdW-DF2 was 29% off, and misses). The 20 prefactors of desorption were 1.5 decades off, mostly too high, which only just passes, but is no better than guessing one value for all. The 16 free-energy barriers to a first reaction on metals were 26% off, mostly too low, which misses (rev-vdW-DF2 was 26% off, mostly too low, and misses). The 14 free-energy barriers to a layer's decomposition on metals were 51% off, mostly too high, which misses, and is no better than guessing one value for all (rev-vdW-DF2 was 50% off, and misses). The worst was four times too high, in a perfect layer that left its fragments no free site, and 3 more layers gave no value. The 10 chances that a precursor reacts at a collision were 4.2 decades off, too high in 8, which misses, and is no better than guessing one value for all (rev-vdW-DF2 was 4.0 decades off, too high in 8, and misses). About half of those references are our estimates from the dose that saturates a face, whereas the calculation is for its best site. The 12 chances that H₂ or CH₄ reacts at a collision with a metal were 1.6 decades off, too high in 12, which passes (rev-vdW-DF2 was 1.0 decades off, too high in 10, and passes). The 43 full layers' densities were 27% off, which misses. On metals the outcome was right for 42 of 43 molecules that react on heating, and 18 of 27 that leave whole, which misses. Another 5 of its slowest cases hadn't ended. No rate was checked for a precursor of Mo, Ru or Hf, on a native oxide, or for any precursor on a layer. The GaN slab isn't in its lowest form. The values here count from the slab as it was prepared, unless they say otherwise.", "definitions": "Energies are electronic ones, in eV, with no zero-point term. A binding energy, a top and a reaction energy count from the surface and the molecule apart, and are negative where they lie lower. A reaction's top is its highest saddle, or what stands in for one, and its products may lie higher still. Its barrier is that top above the whole molecule's bound state, as it's given. No barrier was searched between that state and the gas or a path's start, so the desorption barrier is taken as the binding's size. A reaction's values are those of the site where its path was followed, and its product may lie lower at another. A table of the fastest reaction's rates takes each method's own fastest at each temperature. But on a layer each reaction's way in from the gas was followed too, and gives the top where it's the harder step. A layer's loss counts from the intact layer, with any co-reactant apart. It's that of one of the better-held molecules, so a weaker one may go sooner, and the last ones later. A method that has no value for it is given r²SCAN+rVV10's in the fates. Those and the uptakes are a freshly dosed layer's, before any co-reactant. A star marks what is bound to the surface, and ·H a molecule or ligand that has taken up a hydrogen.", "rates": {"about": "Rates are by transition-state theory, from each named method's energies on r²SCAN+rVV10's structures, with a value for each temperature. The spread is the range of the methods' logarithms. rev-vdW-DF2 and optB88-vdW are close kin, so their agreement shows little. Gases are ideal, with their translation, rigid rotation, symmetry number and spin. Calculated vibrations are r²SCAN+rVV10's harmonic ones, of the whole molecule and of the surface's light atoms that it engages. A small imaginary one counts as real, and any under 50 cm⁻¹ is raised to that. Estimated vibrations come from a rule of ours, which turns a gas's rigid motions into soft vibrations and is fitted to calculated ones, so their prefactors are only typical ones. On 919 calculated states, most of them outside that fit, it misses the free energy's thermal part by 12% on average (about 13-fold in a rate at 280 °C), and by far more with bulky ligands, so it's shifted to match a like calculated state where there is one. For a bulky precursor that is bonded or reacting on an insulator's layer, that shift instead comes from fits of ours to how tightly its structure is held, made on about 4,000 calculated states. With each face left out in turn, they miss those states' thermal part by 5% on average (about threefold in a rate at 250 °C). They're less sure in the most crowded states, and at a top that is no saddle. On a conductor's layer the same fits are used, and are less sure, since they were made on insulators. They're corrected there by half of their mean miss on the clean face, for that precursor or else for others. Every site is taken to cover 0.2 nm², to match the calculated one, to ignore its neighbours and to trap each molecule that strikes it while it's empty. Desorption follows from that by detailed balance. “At once” marks a constant over kT/h, about 10¹³ s⁻¹, where this theory fails and no spread is given. A reaction's rate is how fast an unreacted site is converted for good, if that were its only reaction. A product can fall back until its by-product leaves, or until a further step uses it up, which is assumed to take a second. Only the time that a site spends unreacted is counted, so a rate can exceed that step's. A layer's group that leaves as a molecule counts as lost only once it's in the gas. An H atom that splits off an arriving molecule on a metal is assumed not to return. The rate includes the wait for a molecule, so it can't exceed the collisions, and methods that all reach that limit may still differ on the barrier. Tunnelling, other conformers and a weakly bound molecule's free gliding are left out, so the spread isn't the whole error. These are single steps on an ideal face, and not rates of growth.", "celsius": [150, 250, 350], "pressures_Pa": {"precursor": 10, "inhibitor": 100, "co-reactant": 100}}, "surfaces": {"W(110)": {"is": "bare W(110)", "work_function_eV": {"r²SCAN+rVV10": 4.99}}, "GaN": {"is": "GaN(0001), with OH on three in four of the top Ga atoms and H₂O on the rest", "note": "The slab is undoped, so the field of the crystal's spontaneous polarisation isn't screened by carriers.", "slab's_band_edges_from_the_vacuum_eV": {"r²SCAN+rVV10": {"highest_filled": -6.6, "lowest_empty": -3.56}, "HSE06-D3(BJ)": {"highest_filled": -7.2, "lowest_empty": -3.44}}}}, "precursor_on_the_clean_surfaces": {"W(110)": {"cell": "1.13 nm², 64 atoms before the gas, 3×3 k-points and 510 eV", "whole_molecule": {"held_by": "3 bonds between its Hf and the face's W and 3 bonds between its N and the face's W", "shortest_distances_Å": {"its Hf to the face's W": 2.97, "its N to the face's W": 2.3}, "its_most_stretched_bond": "Hf–N, by 7%", "bader_charge_of_the_bound_molecule_e": -0.37, "binding_energy_eV": {"r²SCAN+rVV10": -4.02, "rev-vdW-DF2": -3.41, "optB88-vdW": -3.36, "spread": "0.66 eV (16%)"}, "vibrations": "calculated", "desorption": {"log10_prefactor_per_second_at_250_C": 23.8, "log10_rate_constant_per_second": {"r²SCAN+rVV10": [-23.7, -14.6, -8.5], "rev-vdW-DF2": [-16.6, -8.8, -3.6], "optB88-vdW": [-15.9, -8.3, -3.2], "spread": [7.8, 6.3, 5.3]}}}, "fastest_reaction_by_r²SCAN+rVV10_at_250_C": {"equation": "Hf(NMe₂)₄ → C₈H₂₃HfN₄* + H*, by C–H scission", "sort": "scission of one of its C–H bonds", "lengths_at_its_top_Å": {"C–H, parting": 1.48}, "bader_charge_of_the_gas's_atoms_at_its_end_e": -1.24, "barrier_eV": {"r²SCAN+rVV10": 0.4, "rev-vdW-DF2": 0.37, "optB88-vdW": 0.44, "spread": "0.07 eV (18%)"}, "top_eV": {"r²SCAN+rVV10": -3.62, "rev-vdW-DF2": -3.04, "optB88-vdW": -2.92, "spread": "0.70 eV (19%)"}, "reaction_energy_eV": {"r²SCAN+rVV10": -4.89, "rev-vdW-DF2": -4.13, "optB88-vdW": -3.96, "spread": "0.93 eV (19%)"}, "vibrations": "calculated", "log10_prefactor_per_second_at_250_C": 13.2}, "log10_rate_of_the_fastest_reaction_per_site_per_second": {"r²SCAN+rVV10": [4.1, 4.1, 4.0], "rev-vdW-DF2": [4.1, 4.1, 4.0], "optB88-vdW": [4.1, 4.1, 4.0], "spread": [0.0, 0.0, 0.0]}, "other_reactions": [{"equation": "Hf(NMe₂)₄ → Hf(NMe₂)₃* + NMe₂*", "doubts": ["Some of these results are doubtful; see the notes after them."], "r²SCAN+rVV10": {"top_eV": -3.58, "reaction_energy_eV": -4.24}, "notes_on_the_results": {"doubts": ["At 250 °C its product mostly falls back.", "One of its bonds parts where no saddle was located, so its saddle is that of another stage."]}}]}, "GaN": {"cell": "1.05 nm², 132 atoms before the gas, 2×2 k-points and 540 eV", "doubts": ["Some of these results are doubtful; see the notes after them."], "whole_molecule": {"held_by": "1 bond between its Hf and the face's O and 3 hydrogen bonds between its N and the face's H", "shortest_distances_Å": {"its Hf to the face's O": 2.45, "its N to the face's H": 1.65}, "its_most_stretched_bond": "Hf–N, by 4%", "bader_charge_of_the_bound_molecule_e": 0.14, "binding_energy_eV": {"r²SCAN+rVV10": -1.1, "rev-vdW-DF2": -0.78, "optB88-vdW": -1.16, "HSE06-D3(BJ)": -1.0, "spread": "0.38 eV (35%)"}, "vibrations": "calculated", "desorption": {"log10_prefactor_per_second_at_250_C": 22.8, "log10_rate_constant_per_second": {"r²SCAN+rVV10": [10.6, 13.0, "at once"], "rev-vdW-DF2": ["at once", "at once", "at once"], "optB88-vdW": [10.0, 12.4, "at once"], "HSE06-D3(BJ)": [11.8, "at once", "at once"]}}}, "fastest_reaction_by_r²SCAN+rVV10_at_250_C": {"equation": "O–H* + Hf(NMe₂)₄ → O–Hf(NMe₂)₃* + HNMe₂, with further changes of bonds", "doubts": ["Some of these results are doubtful; see the notes after them."], "sort": "exchange of its NMe₂ with the face's O–H", "lengths_at_its_top_Å": {"O–H, parting": 1.17, "H–N, forming": 1.39, "Hf–O, forming": 2.32}, "barrier_eV": {"r²SCAN+rVV10": 0.29, "rev-vdW-DF2": 0.29, "optB88-vdW": 0.31, "HSE06-D3(BJ)": 0.31, "spread": "0.02 eV (7%)"}, "top_eV": {"r²SCAN+rVV10": -0.8, "rev-vdW-DF2": -0.49, "optB88-vdW": -0.84, "HSE06-D3(BJ)": -0.69, "spread": "0.35 eV (44%)"}, "reaction_energy_with_the_by_product_in_the_gas_eV": {"r²SCAN+rVV10": -4.04, "rev-vdW-DF2": -3.57, "optB88-vdW": -3.93, "HSE06-D3(BJ)": -4.02, "spread": "0.47 eV (12%)"}, "the_same_with_the_product_settled_to_a_lower_form_which_the_rates_do_not_use_eV": {"r²SCAN+rVV10": -4.3, "rev-vdW-DF2": -3.81, "optB88-vdW": -4.18, "HSE06-D3(BJ)": -4.27, "spread": "0.49 eV (11%)"}, "desorption_barrier_of_the_by_product_eV": "The products lie under 0.1 eV higher apart than where the path ended, which may be a strained state.", "vibrations": "calculated", "log10_prefactor_per_second_at_250_C": 12.7, "notes_on_the_results": {"doubts": ["Another proposed path, which might be lower, came to nothing in DFT.", "Bonds other than its own changed too, and the energies include that."]}}, "log10_rate_of_the_fastest_reaction_per_site_per_second": {"r²SCAN+rVV10": [3.3, 1.5, 0.3], "rev-vdW-DF2": [-0.4, -1.5, -2.3], "optB88-vdW": [3.6, 1.9, 0.6], "HSE06-D3(BJ)": [2.0, 0.4, -0.6], "spread": [4.0, 3.4, 2.9]}, "notes_on_the_results": {"doubts": ["The search for poses also met a reacted state (Hf(NMe₂)₄ → HfC₈H₂₄N₄(H₂)*, with what it took from the face in brackets) at about -3.1 eV in r²SCAN+rVV10, below the bound molecule and every product on the surface that is given. No path to it is given, so the molecule may be held more firmly than these values and rates suggest."]}}}, "inhibitor_on_the_clean_surfaces": {"W(110)": {"cell": "1.13 nm², 64 atoms before the gas, 3×3 k-points and 510 eV", "whole_molecule": {"held_by": "10 bonds between its C and the face's W and 1 bond between its N and the face's W", "shortest_distances_Å": {"its C to the face's W": 2.19, "its N to the face's W": 2.28}, "its_most_stretched_bond": "C–C, by 6%", "bader_charge_of_the_bound_molecule_e": -1.12, "binding_energy_eV": {"r²SCAN+rVV10": -3.68, "rev-vdW-DF2": -3.2, "optB88-vdW": -2.91, "spread": "0.77 eV (21%)"}, "vibrations": "calculated", "desorption": {"log10_prefactor_per_second_at_250_C": 19.5, "log10_rate_constant_per_second": {"r²SCAN+rVV10": [-24.6, -16.1, -10.4], "rev-vdW-DF2": [-18.8, -11.5, -6.5], "optB88-vdW": [-15.3, -8.7, -4.2], "spread": [9.3, 7.4, 6.2]}}}, "fastest_reaction_by_r²SCAN+rVV10_at_250_C": {"equation": "aniline → NHPh* + H*, by N–H scission", "doubts": ["Some of these results are doubtful; see the notes after them."], "sort": "scission of its N–H bond", "lengths_at_its_top_Å": {"N–H, parting": 1.38}, "bader_charge_of_the_gas's_atoms_at_its_end_e": -1.82, "barrier_eV": {"r²SCAN+rVV10": 0.92, "rev-vdW-DF2": 0.89, "optB88-vdW": 0.91, "spread": "0.03 eV (3%)"}, "top_eV": {"r²SCAN+rVV10": -2.77, "rev-vdW-DF2": -2.31, "optB88-vdW": -2.0, "spread": "0.77 eV (28%)"}, "reaction_energy_eV": {"r²SCAN+rVV10": -3.94, "rev-vdW-DF2": -3.4, "optB88-vdW": -3.14, "spread": "0.80 eV (20%)"}, "vibrations": "calculated", "log10_prefactor_per_second_at_250_C": 13.5, "notes_on_the_results": {"doubts": ["By r²SCAN+rVV10 at 250 °C its H could return within a second, so its rate holds only if that H is carried off.", "Its reaction energy is that of a lower form of the product, to which no way was calculated."]}}, "log10_rate_of_the_fastest_reaction_per_site_per_second": {"r²SCAN+rVV10": [4.4, 5.3, 5.3], "rev-vdW-DF2": [4.8, 5.3, 5.3], "optB88-vdW": [4.5, 5.3, 5.3], "spread": [0.4, 0.0, 0.0]}, "other_reactions": [{"equation": "aniline → C₆H₆N* + H*, by C–H scission", "r²SCAN+rVV10": {"top_eV": -2.75, "reaction_energy_eV": -3.82}}]}, "GaN": {"cell": "1.05 nm², 132 atoms before the gas, 2×2 k-points and 540 eV", "whole_molecule": {"held_by": "1 hydrogen bond between its N and the face's H and 1 hydrogen bond between its H and the face's O", "shortest_distances_Å": {"its N to the face's H": 1.82, "its H to the face's O": 2.1}, "bader_charge_of_the_bound_molecule_e": 0.06, "binding_energy_eV": {"r²SCAN+rVV10": -0.75, "rev-vdW-DF2": -0.67, "optB88-vdW": -0.83, "HSE06-D3(BJ)": -0.77, "ωB97M-V": -0.72, "spread": "0.16 eV (21%)"}, "vibrations": "calculated", "desorption": {"log10_prefactor_per_second_at_250_C": 17.5, "log10_rate_constant_per_second": {"r²SCAN+rVV10": [9.8, 11.3, 12.3], "rev-vdW-DF2": [10.7, 12.0, 12.9], "optB88-vdW": [8.8, 10.5, 11.6], "HSE06-D3(BJ)": [9.6, 11.1, 12.1], "ωB97M-V": [10.1, 11.5, 12.5], "spread": [1.9, 1.5, 1.3]}}}, "fastest_reaction_by_r²SCAN+rVV10_at_250_C": {"equation": "OH* + aniline → NHPh* + H₂O", "sort": "condensation of its N–H with the face's O–H group", "lengths_at_its_top_Å": {"N–H, parting": 1.28, "H–O, forming": 1.17, "Ga–N, forming": 2.0}, "barrier_eV": {"r²SCAN+rVV10": 1.09, "rev-vdW-DF2": 1.19, "optB88-vdW": 1.27, "HSE06-D3(BJ)": 1.11, "ωB97M-V": 1.27, "spread": "0.18 eV (17%)"}, "top_eV": {"r²SCAN+rVV10": 0.35, "rev-vdW-DF2": 0.52, "optB88-vdW": 0.44, "HSE06-D3(BJ)": 0.34, "ωB97M-V": 0.54, "spread": "0.20 eV (57%)"}, "reaction_energy_with_the_by_product_in_the_gas_eV": {"r²SCAN+rVV10": 0.49, "rev-vdW-DF2": 0.52, "optB88-vdW": 0.44, "HSE06-D3(BJ)": 0.34, "ωB97M-V": 0.48, "spread": "0.18 eV (37%)"}, "desorption_barrier_of_the_by_product_eV": {"r²SCAN+rVV10": 0.79, "rev-vdW-DF2": 0.71, "optB88-vdW": 0.74, "HSE06-D3(BJ)": 0.73, "ωB97M-V": 0.7, "spread": "0.09 eV (11%)"}, "vibrations": "calculated", "log10_prefactor_per_second_at_250_C": 10.0}, "log10_rate_of_the_fastest_reaction_per_site_per_second": {"r²SCAN+rVV10": [-6.1, -5.4, -4.9], "rev-vdW-DF2": [-8.2, -7.1, -6.3], "optB88-vdW": [-7.3, -6.3, -5.7], "HSE06-D3(BJ)": [-6.1, -5.3, -4.8], "ωB97M-V": [-8.5, -7.3, -6.5], "spread": [2.4, 2.0, 1.7]}}}, "inhibitor_layers": {"W(110)": {"form": "a layer of C₆H₆N from aniline, held by N–W and C–W bonds (aniline → C₆H₆N* + ½ H₂)", "molecules_in_the_cell": 4, "molecules_per_nm2": 2.7, "height_Å": 3.5, "bonds_to_the_face": {"N–W": {"for_each_molecule": 2.0, "mean_Å": 2.21}, "C–W": {"for_each_molecule": 6.0, "mean_Å": 2.4}}, "share_of_the_face_hidden_from_above": 0.9, "widest_opening_from_above_Å": 1.9, "widest_opening_with_one_missing_Å": 4.2, "energy_of_adding_the_first_eV": {"r²SCAN+rVV10": -3.16, "rev-vdW-DF2": -2.84, "optB88-vdW": -2.62, "spread": "0.54 eV (17%)"}, "loss_by_H₂O": {"equation": "C₆H₆N* + H₂O → aniline + OH*", "doubts": ["Some of these results are doubtful; see the notes after them."], "note": "In r²SCAN+rVV10 its top is crossed far faster than this, and the rate is set by the escape of what leaves.", "vibrations": "calculated", "notes_on_the_results": {"doubts": ["The layer is crowded, in that its weakest molecule gains 1.6 eV less than a lone one in r²SCAN+rVV10. Any one molecule's loss can relieve that, so a fast loss may only thin the layer."]}}}, "GaN": {"form": "a layer of C₆H₆N from aniline, held by N–Ga bonds, in place of some of the face's OH (aniline + OH* → C₆H₆N* + H₂O)", "doubts": ["Some of these results are doubtful; see the notes after them."], "molecules_in_the_cell": 3, "molecules_per_nm2": 2.9, "height_Å": 5.0, "bonds_to_the_face": {"N–Ga": {"for_each_molecule": 1.0, "mean_Å": 2.09}}, "hydrogen_bonds": {"its N–H to the face's O": {"for_each_molecule": 2.0, "mean_Å": 1.87}}, "share_of_the_face_hidden_from_above": 0.71, "widest_opening_from_above_Å": 3.7, "widest_opening_with_one_missing_Å": 5.5, "face's_protons_left_in_the_cell": {"O–H": 9}, "energy_of_adding_the_first_eV": {"r²SCAN+rVV10": 0.07, "rev-vdW-DF2": 0.11, "optB88-vdW": -0.02, "HSE06-D3(BJ)": -0.06, "ωB97M-V": -0.04, "spread": "0.17 eV"}, "notes_on_the_results": {"doubts": ["By r²SCAN+rVV10 this form wouldn't be taken up in 100 s at 100 Pa and then stay for a second, between 100 and 300 °C, so the layer may not form.", "A proton moved as the first molecule relaxed, so that its energy is that of C₆H₇N, and not quite its equation's.", "Its first molecule's energy is +0.07 eV in r²SCAN+rVV10, where the separate calculation of its reactions on the clean face gave +0.49, at another site or in another pose or cell."]}}}, "precursor_on_a_full_layer": {"W(110)": {"cell": "1.48 nm², with 136 atoms in the slab and its layer, 2×2 k-points and a cutoff of 510 eV", "whole_molecule": {"held_by": "no bond or hydrogen bond, going by distances", "shortest_distances_Å": {"its H to an inhibitor's H": 2.1}, "height_of_its_Hf_above_the_undisturbed_layer's_highest_heavy_atom_Å": 1.7, "bader_charge_of_the_bound_molecule_e": -0.01, "binding_energy_eV": {"r²SCAN+rVV10": -0.97, "rev-vdW-DF2": -0.82, "optB88-vdW": -1.12, "spread": "0.30 eV (31%)"}, "vibrations": "estimated", "desorption": {"log10_prefactor_per_second_at_250_C": 19.1, "log10_rate_constant_per_second": {"r²SCAN+rVV10": [8.8, 10.8, 12.1], "rev-vdW-DF2": [10.6, 12.3, "at once"], "optB88-vdW": [7.1, 9.4, 11.0], "spread": [3.5, 2.9, null]}}}, "fastest_reaction_by_r²SCAN+rVV10_at_250_C": {"equation": "Hf(NMe₂)₄ → C₈H₂₃HfN₄* + H*, by C–H scission", "doubts": ["Some of these results are doubtful; see the notes after them."], "sort": "scission of one of its C–H bonds", "lengths_at_its_top_Å": {"C–H, parting": 1.63}, "barrier_eV": {"r²SCAN+rVV10": 1.0, "rev-vdW-DF2": 1.15, "optB88-vdW": 1.25, "spread": "0.25 eV (25%)"}, "top_eV": {"r²SCAN+rVV10": 0.03, "rev-vdW-DF2": 0.33, "optB88-vdW": 0.13, "spread": "0.30 eV"}, "reaction_energy_eV": {"r²SCAN+rVV10": -0.86, "rev-vdW-DF2": -0.47, "optB88-vdW": -0.64, "spread": "0.39 eV (45%)"}, "vibrations": "estimated", "log10_prefactor_per_second_at_250_C": 11.6, "notes_on_the_results": {"doubts": ["By r²SCAN+rVV10 at 250 °C its H could return within a second, so its rate holds only if that H is carried off.", "Its saddle wasn't followed down to the reactants and the products.", "The search moved inhibitors by up to 1.9 Å across the face, and the energies include that. No barrier to those moves was calculated, so the layer may block more than this shows."]}}, "log10_rate_of_the_fastest_reaction_per_site_per_second": {"r²SCAN+rVV10": [-2.8, -3.0, -3.0], "rev-vdW-DF2": [-6.4, -5.9, -5.5], "optB88-vdW": [-4.0, -4.0, -3.9], "spread": [3.6, 2.9, 2.5]}, "other_reactions": [{"equation": "Hf(NMe₂)₄ → Hf(NMe₂)₃* + NMe₂*", "doubts": ["Some of these results are doubtful; see the notes after them."], "r²SCAN+rVV10": {"top_eV": 0.53, "reaction_energy_eV": -0.54}, "notes_on_the_results": {"doubts": ["At 250 °C its product mostly falls back.", "The search moved inhibitors by up to 2.3 Å across the face, and the energies include that. No barrier to those moves was calculated, so the layer may block more than this shows."]}}, {"equation": "[C₆H₅N]H* + Hf(NMe₂)₄ → [C₆H₅N]Hf(NMe₂)₃* + HNMe₂, where the inhibitor's group is in square brackets", "r²SCAN+rVV10": {"reaction_energy_with_the_by_product_in_the_gas_eV": -0.62}}]}, "GaN": "It wasn't calculated, since this layer isn't shown to stay at any of these temperatures, by any of the methods."}, "precursor_on_a_layer_with_one_molecule_missing": {"W(110)": {"cell": "1.48 nm², with 123 atoms in the slab and its layer, 2×2 k-points and a cutoff of 510 eV", "whole_molecule": {"held_by": "hydrogen bonding of its N to an inhibitor's H", "shortest_distances_Å": {"its N to an inhibitor's H": 2.35}, "height_of_its_Hf_above_the_undisturbed_layer's_highest_heavy_atom_Å": 2.6, "bader_charge_of_the_bound_molecule_e": -0.05, "binding_energy_eV": {"r²SCAN+rVV10": -1.08, "rev-vdW-DF2": -0.88, "optB88-vdW": -1.17, "spread": "0.29 eV (27%)"}, "vibrations": "estimated", "desorption": {"log10_prefactor_per_second_at_250_C": 19.1, "log10_rate_constant_per_second": {"r²SCAN+rVV10": [7.6, 9.8, 11.3], "rev-vdW-DF2": [10.0, 11.7, 12.9], "optB88-vdW": [6.4, 8.9, 10.5], "spread": [3.6, 2.8, 2.4]}}}, "fastest_reaction_by_r²SCAN+rVV10_at_250_C": {"equation": "[C₆H₅N]H* + Hf(NMe₂)₄ → [C₆H₅N]Hf(NMe₂)₃* + HNMe₂, where the inhibitor's group is in square brackets", "sort": "an attack at the inhibitor's own N–H", "lengths_at_its_top_Å": {"N–H, parting": 1.43, "H–N, forming": 1.23, "Hf–N, forming": 3.92}, "barrier_eV": {"r²SCAN+rVV10": 0.61, "rev-vdW-DF2": 0.56, "optB88-vdW": 0.63, "spread": "0.07 eV (11%)"}, "top_eV": {"r²SCAN+rVV10": -0.47, "rev-vdW-DF2": -0.31, "optB88-vdW": -0.54, "spread": "0.23 eV (49%)"}, "reaction_energy_with_the_by_product_in_the_gas_eV": {"r²SCAN+rVV10": -1.25, "rev-vdW-DF2": -0.98, "optB88-vdW": -1.15, "spread": "0.27 eV (22%)"}, "desorption_barrier_of_the_by_product_eV": "The products lie under 0.1 eV higher apart than where the path ended, which may be a strained state.", "vibrations": "estimated", "log10_prefactor_per_second_at_250_C": 11.6}, "log10_rate_of_the_fastest_reaction_per_site_per_second": {"r²SCAN+rVV10": [2.6, 1.4, 0.6], "rev-vdW-DF2": [0.8, -0.1, -0.6], "optB88-vdW": [3.4, 2.1, 1.2], "spread": [2.6, 2.2, 1.8]}, "other_reactions": [{"equation": "Hf(NMe₂)₄ → C₈H₂₃HfN₄* + H*, by C–H scission", "r²SCAN+rVV10": {"top_eV": -0.4, "reaction_energy_eV": -1.73}}]}, "GaN": "It wasn't calculated, since this layer isn't shown to stay at any of these temperatures, by any of the methods."}, "comparison": {"about": "These are calculated steps on ideal slabs, and no forecast of whether or where a film grows, even where the methods agree. A rule that we built on such steps called 22 of 50 published cases of selective deposition rightly (44%), where always saying “no selectivity” gets 25. What follows comes from the same states as the rates above. The precursor's uptake is how often an empty site gains it for at least a second. Where the bound molecule stays that long, every collision is assumed to count, less any that a calculated saddle before that state turns back. Otherwise it's the collisions times the chance of its likeliest reaction that leaves its central atom there. It has a range where a product can fall back or carry that atom off, or where the whole molecule, if it ignored its neighbours, would fill most sites but leaves within a second, as the further step that uses that state up takes a second or no time. Where r²SCAN+rVV10 has a by-product leave within that second, its calculated exit is the further step, and gives no range. By our own criterion the inhibitor stays where a lone molecule takes the layer's form within 100 s at 100 Pa, and then can't return to the gas within a second. A form that loses an H to a metal, or an acidic one to a bare metallic nitride's N or a metal's adsorbed O (whose hop to the metal is assumed), stays instead unless it's over 0.2 eV uphill in free energy, with that H adsorbed or gone as H₂ at 0.1 Pa, and always where we lack the H's energy. The layer is then taken to be complete, unless heat removes one of its molecules, or takes one over the top of a scission on a metal (other than a β hydrogen's), within a second, which may only thin it, and the precursor then has no rate. Nor has it where a form that wouldn't last crosses such a top, or loses one of two fragments other than H, sooner than it returns to the gas. Otherwise, where no form stays the surface is taken to be clean, though a few molecules may still break there, and where only another form does, whose layer wasn't calculated, the precursor has no rate. A layer is full by our own cut-off on what a further molecule gains, and a missing molecule's site is as it was before the inhibitor came. Further bonds, cross-links and reactions of a molecule's leftover ligands are left out, and only a few sorts of loss were searched. A form that has given off a by-product is assumed not to return, though on a hydroxylated oxide it might, by taking a neighbouring OH's proton.", "the_inhibitor's_fate": {"W(110)": {"note": "These leave out its decomposition, which has no calculated rate.", "r²SCAN+rVV10": ["stays unless it decomposes", "stays unless it decomposes", "stays unless it decomposes"], "rev-vdW-DF2": ["stays unless it decomposes", "stays unless it decomposes", "stays unless it decomposes"], "optB88-vdW": ["stays unless it decomposes", "stays unless it decomposes", "stays unless it decomposes"]}, "GaN": {"r²SCAN+rVV10": ["doesn't stay by the paths that were found", "doesn't stay by the paths that were found", "doesn't stay by the paths that were found"], "rev-vdW-DF2": ["doesn't stay by the paths that were found", "doesn't stay by the paths that were found", "doesn't stay by the paths that were found"], "optB88-vdW": ["doesn't stay by the paths that were found", "doesn't stay by the paths that were found", "doesn't stay by the paths that were found"], "HSE06-D3(BJ)": ["doesn't stay by the paths that were found", "doesn't stay by the paths that were found", "doesn't stay by the paths that were found"], "ωB97M-V": ["doesn't stay by the paths that were found", "doesn't stay by the paths that were found", "doesn't stay by the paths that were found"]}}, "log10_of_the_precursor's_uptake_on_W(110)_over_that_on_GaN": {"without the inhibitor": {"r²SCAN+rVV10": [0.9, 2.6, 3.8], "rev-vdW-DF2": [4.6, 5.6, 6.3], "optB88-vdW": [0.5, 2.2, 3.5], "spread": [4.1, 3.4, 2.8]}}, "at_250_C": {"the inhibitor": "By r²SCAN+rVV10, on W(110) the inhibitor stays unless it decomposes, and on GaN it doesn't stay by the paths that were found. On W(110) no rate is given for the layer's loss by heat. ", "without the inhibitor": "By r²SCAN+rVV10, on W(110) the precursor binds by 4.0 eV and stays, and is assumed to be taken up at every collision, which is an upper limit, as any barrier on its way in is left out. On GaN the precursor is taken up by reacting (O–H* + Hf(NMe₂)₄ → O–Hf(NMe₂)₃* + HNMe₂, with further changes of bonds), at about 10^2 s⁻¹. On GaN that reaction may have an easier way than the one that is given, so the rate may be too low. On GaN a reaction whose path wasn't found could be faster. Its calculated uptake is at least tenfold faster on W(110) by all 3 methods. It's over 1 s⁻¹ on both by r²SCAN+rVV10 and optB88-vdW."}}, "run_times": {"about": "Measured hours of all the calculations that this pair draws on, most of which other records share. A card is a GPU.", "programs": ["dft", "dft", "PET-MAD-S 1.6.0", "dft-python", "simple-dftd3 1.7"], "r²SCAN+rVV10": {"core_hours": 1658.49}, "rev-vdW-DF2": {"core_hours": 157.28}, "optB88-vdW": {"core_hours": 165.99}, "HSE06-D3(BJ)": {"core_hours": 184.9, "card_hours": 0.01}, "ωB97M-V": {"core_hours": 399.03}, "searches, and other runs": {"core_hours": 586.06, "card_hours": 0.34}}}